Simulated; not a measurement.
{"formula": "Ba3SrAg4", "space_group": "Pm", "property": "orbital make-up of the electronic states", "method": {"name": "r²SCAN, with Löwdin's projections of the states", "program": "our DFT code", "known_error": "In our tests on 61 crystals, our DFT code and VASP agreed within 0.05 eV on a centre and 1 point on a share nine times in ten, but another choice of orbitals often changes a share by 10 to 60% of itself, and typically moves a centre by 0.1 eV, or by 0.3 for an early metal's d and 0.7 for a metal's p."}, "notes": ["Our DFT code projects the states on free atoms' orbitals, made orthogonal by Löwdin's method, and our own script averages over energy, so counts and shares are approximate.", "A shell's centre is the mean energy of the middle 80% of its filled states, over all its element's atoms, and its marks are the means around their 10% and 90% points. Its count includes its share of the bonds, so a formally empty shell has one too.", "Energies are from the Fermi level, and states are counted down to −12 eV, or −17 for Ba 5p. A shell may have gaps between its marks, so its centre is a mean and needn't be a level. Weight in a distant band can pull a mark far out, and the centre too.", "Densities of states are of both spins, and are converged to about 5%, except beside narrow peaks and in dips. Those at the Fermi level are averaged over about 0.1 eV, so beside a steep edge they take in its tail.", "The rest of the states lies in shells that aren't named, such as most elements' outer s, or in no orbital, as between the atoms. Most metals' empty p shells aren't projected on, so their neighbours' counts and shares take in part of that weight.", "The empty d shells of Ba and Sr are projected on for the shares, and not for the counts.", "The d shells of Ba and Sr are wide enough to take in part of the neighbours' states, so their weight at the Fermi level can be too high.", "These states are calculated without spin–orbit coupling, which would split Ba 5p."], "values": {"filled_shells": {"Ba 5p": {"electrons_per_atom": 6.0, "centre_eV": -14.42, "lower_mark_eV": -14.6, "upper_mark_eV": -14.3}, "Ag 4d": {"electrons_per_atom": 9.9, "centre_eV": -4.95, "lower_mark_eV": -5.4, "upper_mark_eV": -4.4}}, "states_at_the_fermi_level_per_eV_per_atom": 0.66, "mean_states_per_eV_per_atom_in_ranges_from_the_fermi_level": {"−1.5 to 0 eV": 0.35, "−0.3 to 0 eV": 0.58, "0 to 0.3 eV": 0.68, "0 to 1.5 eV": 1.12}, "shares_at_the_fermi_level_percent": {"Ba 5d": 52, "Sr 4d": 12, "Ag 4d": 2, "the rest": 35}, "states_at_the_fermi_level_per_eV_per_atom_of_its_element": {"Ba 5d": 0.91, "Sr 4d": 0.61, "Ag 4d": 0.026}}, "structure": {"cell": {"a": 6.583, "b": 4.916, "c": 8.659, "beta": 90.61}, "sites": [["Ba", "1a", 0, 0, 0], ["Ba", "1a", 0.2375, 0, 0.4944], ["Ba", "1b", 0.5004, 0.5, 0.8598], ["Sr", "1b", 0.737, 0.5, 0.3594], ["Ag", "1a", 0.4932, 0, 0.1517], ["Ag", "1a", 0.7531, 0, 0.6358], ["Ag", "1b", 0.2599, 0.5, 0.2151], ["Ag", "1b", 0.9768, 0.5, 0.7044]], "relaxed_in": "r²SCAN", "starting_structure": "a calculated one from the Materials Project"}, "ground_state": {"method": "r²SCAN", "program": "our DFT code", "energy_above_hull_meV_per_atom": 4, "magnetic_order": "none"}, "notes_on_the_results": {"notes": ["Within 1.5 eV of the Fermi level the density of states, per eV and atom and averaged over about 0.1 eV, is highest (1.63) at +0.85 eV. Within 1.5 eV of the Fermi level it is lowest (0.011) at −1.25 eV."]}, "run_times": {"this_property": ["Our DFT code, r²SCAN single point with density of states, 2 runs (8 atoms, 168 k-points, 1,120-point k-mesh for the density of states): 72 to 89 s each on 16 vCPUs (AMD EPYC).", "Of these, the runs added for the analysis of the shells (methods run: r²SCAN) used 19 vCPU-minutes.", "Of these, the runs added for the analysis of the Fermi level (methods run: r²SCAN) used 24 vCPU-minutes.", "A calculation may also rest on runs that weren't added for it."]}}